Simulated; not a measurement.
{"formula": "Sc6NbTe2", "space_group": "P-62m", "property": "electric field gradients and quadrupole couplings", "method": {"name": "r²SCAN", "program": "dft", "known_error": "In our tests on 74 crystals, 83 quadrupole couplings of various elements lay typically 10% from the measured ones, and within 25% four times in five, though small ones can be far off."}, "notes": ["The gradients are for atoms at rest. Vzz is the tensor's principal value of largest size. A coupling is the size of eQVzz/h, for the isotope's tabulated quadrupole moment Q (Stone, IAEA, INDC(NDS)-0833, 2021). A site's number counts its element's sites in the structure's order.", "Spin–orbit coupling is left out, which can move the gradients at and beside Te. In our tests it moved some heavy elements' by next to nothing, and Bi's in Bi₂Se₃ by over half."], "caution": "Some of these results are doubtful; see the notes after them.", "structure": {"cell": {"a": 7.688, "c": 4.106}, "sites": [["Sc", "3f", 0.395, 0, 0], ["Sc", "3g", 0.7622, 0, 0.5], ["Nb", "1a", 0, 0, 0], ["Te", "2d", "1/3", "2/3", 0.5]], "relaxed_in": "r²SCAN", "starting_structure": "a guess, made by putting other elements into another crystal's structure, and relaxing or resizing it with learned potentials"}, "values": {"sites": {"Sc1": {"Vzz_1e21_V_per_m2": -4.6, "asymmetry": 0.14, "isotope": "45Sc", "quadrupole_coupling_size_MHz": 24.5, "highest_NQR_line_MHz": 5.23}, "Sc2": {"Vzz_1e21_V_per_m2": -0.37, "asymmetry": 0.38, "isotope": "45Sc", "quadrupole_coupling_size_MHz": 1.97, "highest_NQR_line_MHz": 0.416}, "Nb": {"Vzz_1e21_V_per_m2": 8.41, "asymmetry": 0.0, "Vzz_axis": "along c", "isotope": "93Nb", "quadrupole_coupling_size_MHz": 65.0, "highest_NQR_line_MHz": 10.8}, "Te": {"Vzz_1e21_V_per_m2": -1.72, "asymmetry": 0.0}}}, "ground_state": {"method": "r²SCAN", "program": "dft", "energy_above_hull_meV_per_atom": 16, "magnetic_order": "none"}, "notes_on_the_results": {"notes": ["By Löwdin's projections, Nb's d orbitals hold 4.83 electrons, and dxy + dx²−y² − (dxz + dyz)/2 − dz² is −0.14, with z along the axis of Vzz. These counts move charge from anions to cations, so they compare only between sites with like neighbours, and to about 0.03 electron. A positive imbalance makes Vzz more positive, but uneven p orbitals, which aren't counted, often outweigh it.", "At Sc1, Sc2 and Te, a coarser mesh of k-points may change the gradient by up to a quarter, or by 0.04 × 10²¹ V/m² where it is small."]}, "run_times": {"this_property": ["r²SCAN single point with electric field gradients (9 atoms, 2,420 k-points): 21 s on 16 vCPUs (AMD EPYC).", "r²SCAN single point with electric field gradients (9 atoms, 1,296 k-points): 48 s on 4 vCPUs (AMD EPYC).", "r²SCAN single point (9 atoms, 588 k-points): 38 s on 4 vCPUs (AMD EPYC).", "Together these used 11 vCPU-minutes."]}}